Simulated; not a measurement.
{"formula": "ScB4", "space_group": "P4/mbm", "property": "Bader charges", "method": {"name": "r²SCAN, with Bader's analysis of the density", "program": "our DFT code", "known_error": "In our tests on over 100 crystals, our DFT code's and VASP's mean charges of an element differed by 0.01 e in the median, and by about 0.3 e at most, in perchlorates, where our DFT code's match a calculation with all the electrons."}, "notes": ["Sites are numbered by element in the order of the structure's list, and are given only where an element's atoms differ by 0.05 e or more.", "A Bader charge is not an oxidation state: in a salt it's usually smaller, and in an alloy it also counts how the atoms share the space.", "Our own script averages the atoms' charges, and gives any maximum of the density on a bond between two like atoms of a non-metal or metalloid to those atoms.", "Electrons between the atoms, as in an electride, count as an atom's unless the density has a maximum there."], "values": {"mean_charges_e": {"Sc": 1.71, "B": -0.43}, "charges_of_unlike_sites_e": {"B1": -0.47, "B2": -0.15, "B3": -0.54}, "mean_basin_volumes_Å3": {"Sc": 10.8, "B": 9.0}}, "structure": {"cell": {"a": 6.933, "c": 3.905}, "sites": [["Sc", "4g", 0.1791, 0.6791, 0], ["B", "4e", 0, 0, 0.2021], ["B", "4h", 0.4142, 0.9142, 0.5], ["B", "8j", 0.0378, 0.1783, 0.5]], "relaxed_in": "r²SCAN", "starting_structure": "a calculated one from the Alexandria database"}, "ground_state": {"method": "r²SCAN", "program": "our DFT code", "energy_above_hull_meV_per_atom": 24, "magnetic_order": "none"}, "run_times": {"this_property": ["Our DFT code, r²SCAN single point with Bader charges (20 atoms, 450 k-points): 47 s on 4 vCPUs (AMD EPYC)."]}}